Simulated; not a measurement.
{"material": "amorphous Ta₇₆Bi₂₄ oxide", "nominal_atomic_percent": {"Bi": 7.36, "O": 69.33, "Ta": 23.31}, "how_its_cells_were_made": "The learned potential PET-MAD-S 1.6 cooled 6 melts of about 100 atoms (starting temperature 4100 to 4400 K) at 91 to 97 K/ps, with its pressure corrected to DFT's, to 45% of their starting temperature, and then to 300 K in a few ps. VASP, in r²SCAN+rVV10 without spin, then relaxed each glass's atoms and volume at 0 K. Springs kept the hot anions from pairing. So fast a quench leaves more disorder than a real glass has, and the composition may really crystallise or unmix.", "cell": "Number 2 of 6. One cell's values scatter about the glass's.", "atoms_in_the_cell": {"Bi": 7, "O": 68, "Ta": 23}, "structure": {"method": "A learned potential's quench, last relaxed in r²SCAN+rVV10 by our DFT code.", "cubic_cell_side_angstrom": 11.398, "positions_angstrom": {"Bi": [[4.13, 5.55, 1.82], [1.6, 6.36, 9.02], [8.68, 3.31, 4.77], [1.0, 2.54, 2.12], [4.99, 1.6, 4.76], [1.51, 7.58, 3.68], [0.68, 0.14, 10.31]], "O": [[2.56, 9.93, 1.2], [5.78, 0.19, 8.94], [9.12, 11.02, 6.18], [9.17, 10.54, 3.3], [8.45, 10.5, 8.99], [3.31, 8.86, 3.76], [4.5, 2.42, 9.62], [4.06, 4.66, 3.93], [7.44, 2.54, 9.95], [3.37, 4.79, 9.12], [6.41, 5.2, 3.13], [6.51, 10.61, 11.38], [9.1, 6.45, 2.74], [10.48, 2.03, 6.87], [2.4, 6.55, 2.16], [7.85, 1.42, 4.46], [4.16, 4.79, 6.34], [8.72, 3.78, 2.76], [10.1, 4.14, 8.68], [6.91, 8.35, 10.46], [8.28, 5.04, 10.72], [3.49, 11.38, 4.86], [2.99, 2.36, 5.81], [7.63, 6.46, 5.11], [9.15, 8.36, 7.2], [2.19, 10.11, 9.97], [3.09, 10.41, 7.48], [4.73, 8.4, 0.78], [6.9, 6.92, 1.14], [7.87, 6.36, 8.11], [1.61, 3.5, 3.9], [7.37, 9.09, 5.31], [11.04, 1.34, 3.32], [1.16, 10.38, 3.53], [2.23, 1.52, 11.07], [4.83, 10.47, 2.65], [1.97, 6.11, 5.14], [5.74, 6.56, 6.72], [5.7, 6.25, 9.67], [8.56, 8.99, 0.93], [9.29, 7.69, 9.9], [3.38, 7.27, 8.01], [11.08, 8.95, 1.98], [10.85, 10.69, 8.22], [10.1, 1.69, 9.42], [0.85, 0.13, 5.84], [2.32, 7.38, 10.74], [7.84, 1.54, 7.67], [1.15, 4.16, 6.84], [10.46, 6.42, 0.51], [0.38, 7.99, 8.19], [6.31, 8.9, 7.89], [6.03, 4.01, 8.13], [6.07, 11.0, 4.74], [5.3, 1.63, 6.82], [10.03, 3.39, 0.35], [11.35, 0.14, 1.0], [3.16, 3.99, 0.6], [5.4, 7.22, 4.05], [4.69, 8.96, 5.96], [10.97, 9.38, 10.54], [1.14, 3.63, 9.71], [6.81, 8.83, 2.88], [1.56, 1.59, 8.08], [11.37, 4.68, 2.46], [6.64, 3.87, 5.32], [2.74, 1.22, 2.51], [4.59, 9.29, 9.67]], "Ta": [[6.53, 8.97, 0.93], [6.7, 10.11, 9.5], [2.37, 0.59, 6.5], [5.6, 5.38, 5.03], [9.83, 4.9, 1.65], [9.13, 3.31, 10.1], [8.02, 10.94, 4.71], [6.07, 2.07, 8.48], [4.88, 5.43, 8.19], [2.91, 3.09, 10.39], [10.29, 8.91, 8.66], [7.31, 6.83, 2.99], [10.98, 10.96, 2.7], [9.49, 0.67, 7.77], [3.18, 9.0, 11.06], [2.46, 4.29, 5.28], [4.21, 8.96, 7.76], [7.63, 6.58, 9.9], [2.94, 10.83, 2.87], [5.18, 9.21, 4.16], [0.27, 3.06, 8.05], [7.48, 7.69, 6.6], [10.19, 8.29, 0.5]]}}, "density": {"method": "The volume that VASP's r²SCAN+rVV10 gave after the learned potential's quench.", "known_error": "It was 4% from the measured density (root mean square) in 45 oxide glasses and dense films.", "g_per_cm3": 7.53}, "thermal_conductivity": {"method": "Calculated by the harmonic theory of Allen and Feldman, in r²SCAN+rVV10 without spin, by our plane-wave PAW DFT code. That relaxed the cell's atoms again at its volume, to 0.003 eV/Å, and found its force constants by perturbation theory, at 500 eV and Γ. They were interpolated to 4×4×4 wavevectors, with the long-ranged forces of the Born charges. A mode's diffusivity sums its couplings to the others by the heat flux, and we gave that sum's delta function a Gaussian's standard deviation of 1.1 meV, which is four spacings of the lower half of the modes. The modes have Bose–Einstein statistics, and the structure is frozen at every temperature. Anharmonicity, the long free paths of sound waves, any electrons' heat and a film's interfaces are left out.", "known_error": "It usually reads low, and it failed its check on films. For about 55 bulk oxide glasses at room temperature, it gave a median 0.8 of the measured value, and 0.65 to 1.1 for eight in ten. About a quarter of those were measured as diffusivities, which we multiplied by our own heat capacities. For 19 oxide and nitride films the median was 0.8 too, but that range was 0.5 to 1.6, and it predicted the changes between one laboratory's films no better than assuming none. In–Zn and In–Ga–Zn oxides read 0.45 to 0.75, and no oxide of Hf or Zr could be checked. Other temperatures are nearly unchecked, and the cold values can be much lower still, as Si₃N₄'s was at 100 K.", "at_300_k_w_per_m_k": 0.554, "along_x_y_and_z_at_300_k_w_per_m_k": [0.518, 0.58, 0.564], "by_temperature_w_per_m_k": {"100 K": 0.297, "150 K": 0.393, "200 K": 0.464, "250 K": 0.516, "300 K": 0.554, "400 K": 0.604, "500 K": 0.634, "600 K": 0.652}}, "dielectric_response": {"method": "Perturbation theory in r²SCAN+rVV10 by our DFT code, on a shifted 2×2×2 mesh, with the ions' part from the harmonic modes at Γ. One soft mode can dominate that part in a cell.", "known_error": "These weren't themselves checked against measurements. In 356 oxide cells both constants were a median 2% above those of a method in VASP, whose static constant erred by about 25% against measured oxides. That one was 1.6 to 1.8 times too high for five of nine films with much La or Zr, and only 0.4 to 0.6 of the four highest measured constants, those of Nb₂O₅, SrTa₂O₆, LaLuO₃ and a bismuth borate.", "electronic_dielectric_constant": 4.25, "static_dielectric_constant": 20.7, "mean_born_charges_e": {"Bi": 4.23, "O": -2.48, "Ta": 6.03}}, "run_times": ["r²SCAN+rVV10 relaxation, perturbation theory with a field and Allen–Feldman sums in our DFT code (98 atoms): 580 s on 16 vCPUs (AMD EPYC)."]}